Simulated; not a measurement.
{"series": "Core levels of the products of the adsorption of compounds of Zr on Si(100)-(2×1), with one OH and one H on each dimer, and every OH on the same side of the row", "what_changes": "the ligands", "about": "These values are gathered from the members' own records, and the series may have further members that aren't given here. A pair of members is compared in the methods that have both. The methods disagree on it if two put it in opposite orders, each by more than any stated margin, and it's otherwise too close to tell if one is within that margin. Signs are counted likewise. A percentage is null where the mean size is within the margin. Agreement between methods doesn't show that they're right.", "quantities": [{"quantity": "Zr 3d5/2 binding energy from the clean face's vacuum level, in eV", "methods_and_checks": ["Plane-wave PAW DFT in VASP 6.6.1, as the difference of total energies with and without a core hole, corrected on a surface for the hole's periodic images. Each functional takes the same structure, which r²SCAN+rVV10 in our DFT code relaxed, mostly from a learned potential's proposal. Each element's binding energies are tied to one measured line, so the functionals' agreement on their size shows little, and it's their changes between members that test them. The runs have a frozen core, and on our test molecules r²SCAN's 2p shifts of Al, Si, P and S were on average 6 to 7% larger than all-electron PySCF's, by up to 0.6 eV, and some metals' were off by as large a share or more. A small shift whose initial- and final-state parts nearly cancel can be off by a larger one. A member with unlike atoms of an element gives the sort that its note names. Unless the quantity names an element, that atom can be of another element from one member to the next, as the one that binds comes first. Outside metals each face has its own zero, its vacuum level, so a change of binding energy between faces includes that of their potentials, and spectra wouldn't show it as it stands. Members can differ in their site and coverage, and their own records have the known errors."], "members": [{"member": "Zr(NMe2)4", "note": "3d5/2 of Zr in C8H25N4Zr, bonded to 4 N, and to O of the surface; its own record has a doubt; its sort is unchecked against measurements. Its energy was slow to settle, probably as electrons drifted into a level that the hole pulls down, so every functional's value may include some or all of that transfer.", "r²SCAN": 185.1, "HSE06": 185.12, "PBEsol": 184.76}, {"member": "ZrCp(NMe2)3", "note": "3d5/2 of Zr in C11H24N3Zr, bonded to 3 N and 5 C, and to O of the surface; its own record has a doubt; its sort is unchecked against measurements. Its energy was slow to settle, probably as electrons drifted into a level that the hole pulls down, so every functional's value may include some or all of that transfer.", "HSE06": 185.38, "PBEsol": 185.09}]}, {"quantity": "shift of the named atom's line from the free molecule's, in eV", "methods_and_checks": ["Plane-wave PAW DFT in VASP 6.6.1, as the difference of total energies with and without a core hole, corrected on a surface for the hole's periodic images. Each functional takes the same structure, which r²SCAN+rVV10 in our DFT code relaxed, mostly from a learned potential's proposal. Each element's binding energies are tied to one measured line, so the functionals' agreement on their size shows little, and it's their changes between members that test them. The runs have a frozen core, and on our test molecules r²SCAN's 2p shifts of Al, Si, P and S were on average 6 to 7% larger than all-electron PySCF's, by up to 0.6 eV, and some metals' were off by as large a share or more. A small shift whose initial- and final-state parts nearly cancel can be off by a larger one. A member with unlike atoms of an element gives the sort that its note names. Unless the quantity names an element, that atom can be of another element from one member to the next, as the one that binds comes first. Outside metals each face has its own zero, its vacuum level, so a change of binding energy between faces includes that of their potentials, and spectra wouldn't show it as it stands. Members can differ in their site and coverage, and their own records have the known errors."], "members": [{"member": "Zr(NMe2)4", "note": "3d5/2 of Zr in C8H25N4Zr, bonded to 4 N, and to O of the surface; counted from free Zr(NMe2)4's Zr bonded to 4 N; its own record has a doubt; its sort is unchecked against measurements. Its energy was slow to settle, probably as electrons drifted into a level that the hole pulls down, so every functional's value may include some or all of that transfer.", "r²SCAN": -0.12, "HSE06": -0.1, "PBEsol": -0.17}, {"member": "ZrCp(NMe2)3", "note": "3d5/2 of Zr in C11H24N3Zr, bonded to 3 N and 5 C, and to O of the surface; counted from free ZrCp(NMe2)3's Zr bonded to 3 N and 5 C; its own record has a doubt; its sort is unchecked against measurements. Its energy was slow to settle, probably as electrons drifted into a level that the hole pulls down, so every functional's value may include some or all of that transfer.", "HSE06": -0.02, "PBEsol": -0.1}]}, {"quantity": "N 1s binding energy from the clean face's vacuum level, in eV", "methods_and_checks": ["Plane-wave PAW DFT in VASP 6.6.1, as the difference of total energies with and without a core hole, corrected on a surface for the hole's periodic images. Each functional takes the same structure, which r²SCAN+rVV10 in our DFT code relaxed, mostly from a learned potential's proposal. Each element's binding energies are tied to one measured line, so the functionals' agreement on their size shows little, and it's their changes between members that test them. The runs have a frozen core, and on our test molecules r²SCAN's 2p shifts of Al, Si, P and S were on average 6 to 7% larger than all-electron PySCF's, by up to 0.6 eV, and some metals' were off by as large a share or more. A small shift whose initial- and final-state parts nearly cancel can be off by a larger one. A member with unlike atoms of an element gives the sort that its note names. Unless the quantity names an element, that atom can be of another element from one member to the next, as the one that binds comes first. Outside metals each face has its own zero, its vacuum level, so a change of binding energy between faces includes that of their potentials, and spectra wouldn't show it as it stands. Members can differ in their site and coverage, and their own records have the known errors."], "members": [{"member": "Zr(NMe2)4", "note": "1s of N in C8H25N4Zr, bonded to H, 2 C and Zr; its own record has a doubt; its sort is unchecked against measurements", "r²SCAN": 404.29, "HSE06": 404.39, "PBEsol": 404.31}, {"member": "ZrCp(NMe2)3", "note": "1s of N in C11H24N3Zr, bonded to 2 C and Zr; its sort is unchecked against measurements", "r²SCAN": 402.1, "HSE06": 402.13, "PBEsol": 402.25}], "agreement": {"margin": 0.1, "all methods": {"on_each_member's_sign": {"agree": 2, "disagree": 0}, "on_each_pair's_order": {"agree": 1, "disagree": 0}}, "HSE06 against r²SCAN": {"on_each_member's_sign": {"agree": 2, "disagree": 0}, "on_each_pair's_order": {"agree": 1, "disagree": 0}, "mean_difference": 0.065, "mean_absolute_difference_as_percent_of_the_mean_size": 0.0, "mean_absolute_difference_in_changes_between_members_as_percent_of_their_mean_size": 3.2}, "PBEsol against r²SCAN": {"on_each_member's_sign": {"agree": 2, "disagree": 0}, "on_each_pair's_order": {"agree": 1, "disagree": 0}, "mean_difference": 0.085, "mean_absolute_difference_as_percent_of_the_mean_size": 0.0, "mean_absolute_difference_in_changes_between_members_as_percent_of_their_mean_size": 5.9}}}, {"quantity": "C 1s binding energy from the clean face's vacuum level, in eV", "methods_and_checks": ["Plane-wave PAW DFT in VASP 6.6.1, as the difference of total energies with and without a core hole, corrected on a surface for the hole's periodic images. Each functional takes the same structure, which r²SCAN+rVV10 in our DFT code relaxed, mostly from a learned potential's proposal. Each element's binding energies are tied to one measured line, so the functionals' agreement on their size shows little, and it's their changes between members that test them. The runs have a frozen core, and on our test molecules r²SCAN's 2p shifts of Al, Si, P and S were on average 6 to 7% larger than all-electron PySCF's, by up to 0.6 eV, and some metals' were off by as large a share or more. A small shift whose initial- and final-state parts nearly cancel can be off by a larger one. A member with unlike atoms of an element gives the sort that its note names. Unless the quantity names an element, that atom can be of another element from one member to the next, as the one that binds comes first. Outside metals each face has its own zero, its vacuum level, so a change of binding energy between faces includes that of their potentials, and spectra wouldn't show it as it stands. Members can differ in their site and coverage, and their own records have the known errors."], "members": [{"member": "Zr(NMe2)4", "note": "1s of C in C8H25N4Zr, bonded to 3 H and N; its own record has a doubt; its sort is unchecked against measurements", "r²SCAN": 290.14, "HSE06": 290.17, "PBEsol": 290.08}, {"member": "ZrCp(NMe2)3", "note": "1s of C in C11H24N3Zr, bonded to 3 H and N; the mean of 2 at 289.33 and 4 at 290.38 in r²SCAN; its sort is unchecked against measurements", "r²SCAN": 290.03, "HSE06": 290.06, "PBEsol": 289.93}], "agreement": {"margin": 0.1, "all methods": {"on_each_member's_sign": {"agree": 2, "disagree": 0}, "on_each_pair's_order": {"agree": 1, "disagree": 0}}, "HSE06 against r²SCAN": {"on_each_member's_sign": {"agree": 2, "disagree": 0}, "on_each_pair's_order": {"agree": 1, "disagree": 0}, "mean_difference": 0.03, "mean_absolute_difference_as_percent_of_the_mean_size": 0.0, "mean_absolute_difference_in_changes_between_members_as_percent_of_their_mean_size": 0.0}, "PBEsol against r²SCAN": {"on_each_member's_sign": {"agree": 2, "disagree": 0}, "on_each_pair's_order": {"agree": 1, "disagree": 0}, "mean_difference": -0.08, "mean_absolute_difference_as_percent_of_the_mean_size": 0.0, "mean_absolute_difference_in_changes_between_members_as_percent_of_their_mean_size": 36.4}}}]}